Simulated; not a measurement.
{"formula": "BaNb(PO4)2", "space_group": "C2/m", "property": "vacancy", "of": {"defect": "Nb vacancy", "charge": 0}, "method": {"name": "r²SCAN supercell, relaxed in a fixed cell", "program": "dft", "known_error": "In 25 pure metals the vacancy's energy was 0.3 eV from the measured one on average and up to 1.1 eV off, and five vacancies other than O's in compounds with a gap were 0.2 to 1.1 eV too low; no alloy or metallic compound was checked, and of magnetic compounds only two oxides, whose O vacancies were 0.3 and 0.9 eV too high."}, "notes": ["Only the neutral defect was calculated, though in a crystal with a gap a charged one may cost less.", "The remaining notes are on the crystal's structure and ground state.", "r²SCAN can choose the wrong magnetic order, or give one to a crystal that really has none."], "caution": "Some of these results are doubtful; see the notes after them.", "structure": {"cell": {"a": 8.402, "b": 5.304, "c": 7.913, "beta": 95.05}, "sites": [["Ba", "2a", 0, 0, 0], ["Nb", "2c", 0, 0, 0.5], ["P", "4i", 0.3668, 0, 0.7167], ["O", "4i", 0.2285, 0, 0.5732], ["O", "4i", 0.3106, 0, 0.8927], ["O", "8j", 0.0331, 0.2607, 0.3081]], "relaxed_in": "r²SCAN", "starting_structure": "a calculated one, made by putting other elements into a structure from the Materials Project or the Crystallography Open Database and relaxing it with the learned potential PET-OMat"}, "values": {"formation_energy_with_its_atom_put_in_its_element_eV": null, "element_as": null, "change_of_net_moment_muB": null}, "ground_state": {"method": "r²SCAN", "program": "dft", "energy_above_hull_meV_per_atom": 13, "magnetic_order": "antiferromagnetic"}, "notes_on_the_results": {"notes": ["Those differ slightly, which adds to the error of any difference between the runs, and can by itself fail a check.", "Its energy isn't settled. It changes the moments of atoms over 5.0 Å away by up to 0.5 μB, so the supercell has left the crystal's magnetic state. In a supercell of 96 atoms that repeats every 10.6 Å, the calculation gave 5.22 eV for the vacancy, against bcc Nb (space group Im-3m). The cell's net moment changed by 3.00 μB. A lone vacancy's energy in this crystal may be very different, so nothing here counts as a value. A learned potential (PET-OMat) gave DFT its first guess. Eight further starting structures for DFT had a new bond or two between the vacancy's anions, or one anion moved into the empty site. One of the first kind gave the lowest form, though those anions moved apart again.", "The remaining notes are on the crystal's structure and ground state.", "Without a U, the gap in r²SCAN of a compound with moments on an open d shell can be several times too narrow."]}, "run_times": {"this_property": ["The learned potential PET-OMat, relaxations of a supercell with a vacancy (95 atoms, 1 defect position): 4.2 min on 16 vCPUs (AMD EPYC).", "r²SCAN relaxation in a fixed cell, 11 runs (8 k-points, spin-polarised): from 64 s (95 atoms, 7 steps) to 8.9 min (95 atoms, 29 steps) on 16 vCPUs, summing to 44 min.", "r²SCAN single point, 27 runs (spin-polarised): from 11 s (24 atoms, 32 k-points) to 4.8 min (96 atoms, 36 k-points) on 16 vCPUs, summing to 34 min.", "r²SCAN relaxation in a fixed cell, with its SCF unconverged, 2 runs (95 atoms, 8 k-points, spin-polarised): 15 min each on 16 vCPUs (AMD EPYC).", "r²SCAN relaxation in a fixed cell, 2 runs (95 atoms, 8 k-points, spin-polarised): 2.7 h (21 steps) and 2.8 h (18 steps) on 32 vCPUs.", "Together these used 205 vCPU-hours.", "Its runs, timed or not, include those on the perfect crystal, but not any shared ones behind its element's energy."]}}